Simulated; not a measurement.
{"formula": "RbAlF4", "space_group": "P4/mmm", "property": "elastic stiffness", "method": {"name": "r²SCAN, from the stresses under strains of about 1% with the atoms relaxed, at 0 K", "program": "dft", "known_error": "In our tests of r²SCAN on semiconductors and insulators without moments, the bulk modulus was typically 6% from the measured one (167 crystals), and the shear modulus 4%, mostly too high (57)."}, "notes": ["The constants are the independent ones, in Voigt's notation, with x along a and y in the plane of a and b.", "The first three moduli are a polycrystal's, as Hill's means of Reuss's and Voigt's bounds, and they give the sound speeds and the Debye temperature. The hydrostatic bulk modulus is a single crystal's, in the limit of zero pressure. The minimum conductivity is Cahill's estimate of what vibrations alone would carry in the same solid fully disordered, at high temperature, and isn't the crystal's.", "An elastically stable crystal can still have unstable vibrations.", "The remaining notes are on the crystal's structure and ground state.", "A measured crystal that otherwise matches it is reported with a distortion to a lower symmetry, which the calculated one lacks.", "The gap of a halide in r²SCAN is typically 25 to 35% too narrow, by our tests."], "values": {"bulk_modulus_GPa": 65.3, "shear_modulus_GPa": 35.9, "young_modulus_GPa": 91.0, "poisson_ratio": 0.27, "elastically_stable": true, "elastic_constants_GPa": {"C11": 174, "C12": 28.9, "C13": 28.9, "C33": 91.8, "C44": 21.4, "C66": 39.3}, "density_g_per_cm3": 3.73, "hydrostatic_bulk_modulus_GPa": 62.6, "bulk_modulus_bounds_GPa": [62.6, 68.0], "shear_modulus_bounds_GPa": [31.9, 39.9], "universal_anisotropy_index": 1.3, "bulk_over_shear_modulus": 1.82, "young_moduli_along_x_y_z_GPa": [162, 162, 83.6], "linear_compressibilities_along_x_y_z_per_TPa": [3.72, 3.72, 8.55], "longitudinal_sound_speed_km_per_s": 5.51, "transverse_sound_speed_km_per_s": 3.1, "mean_sound_speed_km_per_s": 3.45, "debye_temperature_K": 427, "minimum_lattice_thermal_conductivity_W_per_m_K": 1.1}, "structure": {"cell": {"a": 3.658, "c": 6.267}, "sites": [["Rb", "1a", 0, 0, 0], ["Al", "1d", 0.5, 0.5, 0.5], ["F", "2e", 0, 0.5, 0.5], ["F", "2h", 0.5, 0.5, 0.2186]], "relaxed_in": "r²SCAN", "starting_structure": "a calculated one from the Materials Project"}, "ground_state": {"method": "r²SCAN", "program": "dft", "energy_above_hull_meV_per_atom": 0, "magnetic_order": "none"}, "run_times": {"this_property": ["r²SCAN relaxation in a fixed cell for the elastic constants, 5 runs (6 atoms, 216 k-points): from 6 s (1 step) to 12 s (3 steps) on 4 vCPUs, summing to 51 s."]}}